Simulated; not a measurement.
{"material": "amorphous Ga₀.₆Sc₀.₄O₁.₅ on GaN", "family": "amorphous insulators on GaN and silicon carbide", "design": {"channel": "GaN", "host": "Ga", "guest": "Sc", "share": 0.4, "nitrogen": 0}, "what": "one cell of amorphous Ga₀.₆Sc₀.₄O₁.₅", "formula": "Ga29Sc19O72", "method": "Quenched from the melt with the learned potential PET-MAD, which also gave the vibrations, and relaxed with its cell in r²SCAN (our DFT code). The gap with vibrations is from one snapshot, so its difference from the gap at rest is noisy. A gap is at Γ. It passes over one filled level for every 20 anions, and up to as many empty ones that are spread over fewer than ten atoms. The optical permittivity is from r²SCAN in VASP.", "check_against_measurements": {"summary": "Barriers for holes were compared with 18 photoemission values from three groups, mostly of simple oxides on GaN. A change of insulator within one group's values was 0.63 eV off, against 1.03 eV for predicting no change, but among the metal oxides alone it was hardly better than predicting no change. Barriers for electrons failed the same check (1.6 eV off, no better than no change), and oxynitrides, the interface's own dipole and the other properties are unchecked.", "properties": {"barrier for holes": {"bar": "missed, with an error in a change of 0.63 eV, where 0.5 was allowed and predicting no change gives 1.03", "least_change_taken_as_resolved": "0.65 eV"}}, "failed": {"barrier for electrons": "an error in a change of 1.63 eV, against a bar of 0.50 and 1.60 for predicting no change"}}, "known_limit": "Against 12 measured cases on GaN and SiC, ten of this method's conduction edges were within about 0.8 eV, as often high as low. MgO's was about 3 eV too low, and that of an oxide of Al and Ti 1.5 eV too high. So a change in the barrier for electrons between insulators was no better than predicting none.", "caveats": ["By our own rule, a cell is partly crystallised if its cations' strongest Bragg peak is over half a perfect crystal's. Glassy ones have 0.15 to 0.4 of it, and some lie between.", "The hybrid's gaps of these glasses can miss those of real films by about 2 eV either way. Silica's is 9.9 eV against a measured 8.9 (Afanas'ev and Stesmans, 2000), and MgO's barriers on GaN are 2.3 eV for holes and 0.1 for electrons, against a measured 1.2 and 2.8 (Supardan and colleagues, 2019)."], "quench_ps": 14.1, "partly_crystallised": false, "density_g_cm3": 4.399, "optical_permittivity_zz": 3.653, "gap_ev": {"r2scan": 3.536, "hse06": 4.64, "dielectric_dependent_pbe0": 5.609, "dielectric_dependent_pbe0_with_vibrations": 5.313}, "cations": {"Ga": {"anions_around": 4.172, "median_bond_angstrom": 1.855}, "Sc": {"anions_around": 5.789, "median_bond_angstrom": 2.125}}, "largest_force_left_ev_angstrom": 0.034, "structure_from_learned_potential": {"lattice_angstrom": [[11.492, 0.0, 0.0], [0.0, 11.492, 0.0], [0.0, 0.0, 11.492]], "sites_fractional": [["O", 0.5432, 0.6238, 0.7104], ["Ga", 0.8046, 0.4663, 0.4796], ["O", 0.6107, 0.0873, 0.7548], ["O", 0.6321, 0.7589, 0.498], ["Ga", 0.3343, 0.6877, 0.2443], ["O", 0.091, 0.649, 0.9509], ["Ga", 0.8797, 0.3712, 0.8881], ["Sc", 0.9165, 0.9035, 0.7089], ["O", 0.3697, 0.4133, 0.5814], ["Ga", 0.831, 0.6341, 0.8161], ["O", 0.9701, 0.5932, 0.7565], ["O", 0.1563, 0.5529, 0.6599], ["O", 0.4847, 0.7288, 0.2921], ["Sc", 0.0428, 0.2426, 0.0796], ["O", 0.4158, 0.9483, 0.4005], ["O", 0.6586, 0.6742, 0.0746], ["O", 0.0016, 0.0667, 0.6665], ["O", 0.0228, 0.8711, 0.08], ["Ga", 0.9377, 0.1117, 0.2894], ["Ga", 0.6987, 0.8053, 0.9901], ["O", 0.2716, 0.7406, 0.7549], ["O", 0.4249, 0.0944, 0.865], ["O", 0.29, 0.5733, 0.1316], ["O", 0.8553, 0.7271, 0.9501], ["O", 0.487, 0.4687, 0.979], ["Ga", 0.7805, 0.3439, 0.2284], ["Sc", 0.8167, 0.0856, 0.9516], ["O", 0.4039, 0.7234, 0.949], ["Ga", 0.5095, 0.4255, 0.3395], ["Ga", 0.3687, 0.8538, 0.0367], ["O", 0.6458, 0.1075, 0.995], ["Ga", 0.9068, 0.0947, 0.5363], ["O", 0.4265, 0.8897, 0.658], ["Ga", 0.5732, 0.1797, 0.1175], ["Sc", 0.7509, 0.9253, 0.4173], ["O", 0.8278, 0.9867, 0.8204], ["O", 0.7488, 0.3477, 0.3854], ["Ga", 0.3167, 0.2439, 0.1843], ["O", 0.7827, 0.9268, 0.0572], ["Sc", 0.6332, 0.4844, 0.0646], ["O", 0.7886, 0.5082, 0.9135], ["O", 0.5956, 0.8527, 0.8719], ["O", 0.9036, 0.921, 0.5249], ["Sc", 0.5287, 0.934, 0.2448], ["O", 0.6061, 0.2811, 0.6296], ["Sc", 0.461, 0.758, 0.7811], ["O", 0.2474, 0.95, 0.9906], ["Ga", 0.7179, 0.2048, 0.7242], ["O", 0.5733, 0.5167, 0.228], ["Ga", 0.0667, 0.3019, 0.4953], ["Ga", 0.0186, 0.469, 0.6707], ["O", 0.9563, 0.4215, 0.5291], ["O", 0.209, 0.2239, 0.9288], ["O", 0.1985, 0.062, 0.7632], ["O", 0.1641, 0.903, 0.5532], ["Ga", 0.4928, 0.6913, 0.4496], ["Ga", 0.6767, 0.6667, 0.6201], ["O", 0.0381, 0.714, 0.4186], ["O", 0.7839, 0.7432, 0.7105], ["O", 0.5214, 0.5312, 0.4641], ["O", 0.802, 0.0973, 0.3874], ["O", 0.1854, 0.3394, 0.1407], ["Ga", 0.4787, 0.993, 0.5455], ["Sc", 0.8969, 0.5747, 0.0674], ["O", 0.2922, 0.8223, 0.1739], ["O", 0.0549, 0.0979, 0.1744], ["O", 0.4287, 0.2436, 0.0716], ["Sc", 0.3678, 0.331, 0.9262], ["Sc", 0.5324, 0.4428, 0.6419], ["O", 0.0411, 0.8156, 0.7944], ["Ga", 0.1267, 0.6676, 0.7795], ["Ga", 0.2723, 0.0762, 0.9001], ["Ga", 0.9567, 0.635, 0.3131], ["O", 0.8693, 0.7094, 0.1928], ["O", 0.7932, 0.4913, 0.164], ["O", 0.6588, 0.3152, 0.1279], ["O", 0.6837, 0.8484, 0.2771], ["O", 0.9197, 0.9368, 0.3036], ["O", 0.4004, 0.1305, 0.5961], ["O", 0.2706, 0.5967, 0.3567], ["Ga", 0.3728, 0.5752, 0.9917], ["Sc", 0.6833, 0.6658, 0.2528], ["O", 0.4546, 0.3295, 0.7828], ["Ga", 0.045, 0.8697, 0.429], ["Sc", 0.2005, 0.4629, 0.2769], ["O", 0.8034, 0.1984, 0.5922], ["O", 0.7745, 0.2543, 0.8633], ["O", 0.5017, 0.9315, 0.0693], ["Sc", 0.1418, 0.501, 0.0333], ["O", 0.5189, 0.2843, 0.416], ["O", 0.8142, 0.5917, 0.3797], ["O", 0.9837, 0.4135, 0.0107], ["O", 0.2968, 0.0863, 0.2061], ["O", 0.0447, 0.5454, 0.2032], ["O", 0.9743, 0.1672, 0.9408], ["O", 0.6273, 0.0222, 0.5015], ["O", 0.356, 0.3596, 0.2956], ["Ga", 0.2834, 0.8183, 0.6141], ["Ga", 0.5615, 0.0116, 0.9006], ["Ga", 0.8821, 0.8677, 0.1663], ["Sc", 0.6664, 0.198, 0.4621], ["O", 0.1385, 0.2529, 0.6294], ["O", 0.899, 0.2445, 0.1956], ["O", 0.7198, 0.5098, 0.6085], ["O", 0.5768, 0.0958, 0.251], ["O", 0.1528, 0.931, 0.3258], ["O", 0.1783, 0.3979, 0.4357], ["O", 0.3566, 0.6994, 0.5345], ["Ga", 0.2817, 0.021, 0.3541], ["Ga", 0.4799, 0.182, 0.7267], ["O", 0.264, 0.4781, 0.9163], ["O", 0.9869, 0.3509, 0.7721], ["Ga", 0.0098, 0.7917, 0.9476], ["Sc", 0.2694, 0.5414, 0.5282], ["Sc", 0.3522, 0.276, 0.4764], ["Sc", 0.1795, 0.0797, 0.598], ["Sc", 0.0735, 0.1933, 0.7923], ["Sc", 0.1596, 0.9609, 0.1513], ["O", 0.2432, 0.146, 0.4407], ["O", 0.0106, 0.166, 0.4307]]}, "structure_after_r2scan": {"lattice_angstrom": [[11.544, 0.065, 0.05], [0.065, 11.108, 0.158], [0.05, 0.158, 11.861]], "sites_fractional": [["O", 0.5436, 0.6299, 0.7106], ["Ga", 0.8004, 0.4716, 0.479], ["O", 0.6011, 0.0972, 0.7371], ["O", 0.6331, 0.7656, 0.5085], ["Ga", 0.3436, 0.6789, 0.2474], ["O", 0.1225, 0.6527, 0.9417], ["Ga", 0.8793, 0.3596, 0.8961], ["Sc", 0.9118, 0.9015, 0.7109], ["O", 0.3712, 0.4172, 0.5623], ["Ga", 0.8365, 0.6391, 0.8363], ["O", 0.9689, 0.5985, 0.7611], ["O", 0.1502, 0.5533, 0.6584], ["O", 0.4864, 0.7264, 0.3005], ["Sc", 0.0477, 0.2409, 0.0736], ["O", 0.4096, 0.9434, 0.4122], ["O", 0.6588, 0.6783, 0.0749], ["O", 0.0016, 0.0606, 0.6594], ["O", 0.0288, 0.8798, 0.0726], ["Ga", 0.9412, 0.1117, 0.2878], ["Ga", 0.6435, 0.8359, 0.0244], ["O", 0.2771, 0.735, 0.7518], ["O", 0.4134, 0.1293, 0.8574], ["O", 0.298, 0.5661, 0.1357], ["O", 0.8861, 0.7165, 0.962], ["O", 0.4996, 0.4607, 0.9751], ["Ga", 0.7797, 0.3416, 0.2311], ["Sc", 0.8009, 0.0884, 0.9445], ["O", 0.4035, 0.7179, 0.9531], ["Ga", 0.5121, 0.4218, 0.3359], ["Ga", 0.3737, 0.8458, 0.0451], ["O", 0.6275, 0.1023, 0.9856], ["Ga", 0.9088, 0.0911, 0.5298], ["O", 0.4285, 0.89, 0.6592], ["Ga", 0.5738, 0.1759, 0.1144], ["Sc", 0.7577, 0.9206, 0.4091], ["O", 0.8258, 0.0039, 0.8094], ["O", 0.7473, 0.3522, 0.3839], ["Ga", 0.3183, 0.24, 0.1845], ["O", 0.7754, 0.9283, 0.0493], ["Sc", 0.6425, 0.4851, 0.0596], ["O", 0.7892, 0.504, 0.9272], ["O", 0.5674, 0.8702, 0.8813], ["O", 0.9116, 0.9113, 0.5196], ["Sc", 0.5251, 0.9274, 0.2678], ["O", 0.6074, 0.2909, 0.6175], ["Sc", 0.4554, 0.7582, 0.7883], ["O", 0.2631, 0.9555, 0.9991], ["Ga", 0.7193, 0.2126, 0.716], ["O", 0.5689, 0.5111, 0.2195], ["Ga", 0.0615, 0.3029, 0.498], ["Ga", 0.0083, 0.4739, 0.6715], ["O", 0.9514, 0.4255, 0.5328], ["O", 0.1811, 0.2161, 0.9351], ["O", 0.1931, 0.0588, 0.7678], ["O", 0.1712, 0.895, 0.5557], ["Ga", 0.5023, 0.6901, 0.4534], ["Ga", 0.6813, 0.6767, 0.6322], ["O", 0.042, 0.6977, 0.4228], ["O", 0.7808, 0.7489, 0.729], ["O", 0.5412, 0.5271, 0.4546], ["O", 0.8057, 0.0993, 0.3924], ["O", 0.186, 0.3358, 0.1427], ["Ga", 0.4812, 0.9938, 0.5456], ["Sc", 0.9032, 0.5725, 0.0753], ["O", 0.2919, 0.8156, 0.1769], ["O", 0.0627, 0.0985, 0.1751], ["O", 0.4278, 0.2386, 0.0725], ["Sc", 0.3893, 0.3247, 0.9189], ["Sc", 0.5314, 0.458, 0.6294], ["O", 0.0432, 0.8235, 0.7958], ["Ga", 0.1291, 0.6676, 0.7775], ["Ga", 0.2657, 0.0801, 0.8986], ["Ga", 0.9586, 0.6372, 0.3111], ["O", 0.8737, 0.7119, 0.1929], ["O", 0.7883, 0.4967, 0.1707], ["O", 0.6712, 0.3068, 0.1211], ["O", 0.6816, 0.8406, 0.2832], ["O", 0.9059, 0.9432, 0.2847], ["O", 0.3988, 0.1351, 0.5914], ["O", 0.2692, 0.5927, 0.355], ["Ga", 0.381, 0.564, 0.001], ["Sc", 0.6876, 0.6565, 0.2484], ["O", 0.4561, 0.3527, 0.7675], ["Ga", 0.0564, 0.8557, 0.4453], ["Sc", 0.1981, 0.4594, 0.2753], ["O", 0.8036, 0.1943, 0.59], ["O", 0.7556, 0.2616, 0.8544], ["O", 0.5118, 0.896, 0.0996], ["Sc", 0.1505, 0.4978, 0.033], ["O", 0.5181, 0.2743, 0.4093], ["O", 0.815, 0.5978, 0.3769], ["O", 0.9919, 0.4197, 0.0085], ["O", 0.301, 0.0783, 0.2183], ["O", 0.0467, 0.5459, 0.2029], ["O", 0.9484, 0.1889, 0.9422], ["O", 0.6254, 0.0192, 0.4903], ["O", 0.3548, 0.3548, 0.2936], ["Ga", 0.2951, 0.8099, 0.6119], ["Ga", 0.5493, 0.0346, 0.8724], ["Ga", 0.8838, 0.8717, 0.1503], ["Sc", 0.6697, 0.1995, 0.4635], ["O", 0.1289, 0.2533, 0.6322], ["O", 0.9053, 0.2495, 0.1993], ["O", 0.7223, 0.5164, 0.6073], ["O", 0.5799, 0.0895, 0.2436], ["O", 0.1454, 0.9244, 0.3308], ["O", 0.175, 0.3945, 0.4332], ["O", 0.362, 0.6892, 0.5311], ["Ga", 0.2731, 0.0148, 0.3632], ["Ga", 0.478, 0.2066, 0.7037], ["O", 0.2767, 0.4642, 0.9276], ["O", 0.9748, 0.3505, 0.7712], ["Ga", 0.0285, 0.7909, 0.948], ["Sc", 0.255, 0.5405, 0.5215], ["Sc", 0.3496, 0.2755, 0.4654], ["Sc", 0.179, 0.0772, 0.6053], ["Sc", 0.0598, 0.1888, 0.7905], ["Sc", 0.165, 0.9561, 0.1575], ["O", 0.2368, 0.1409, 0.4487], ["O", 0.0104, 0.1679, 0.4277]]}, "run_times": ["r²SCAN and HSE06 on the channel's crystal in our DFT code (4 atoms): 11 s on 16 vCPUs (Intel Xeon).", "melt, quench and vibrations of the glass with PET-MAD, 6 runs (120 atoms): 2,672 to 3,173 s each on 4 vCPUs (AMD EPYC).", "r²SCAN relaxation of the glass in our DFT code, 6 runs (120 atoms): 121 to 399 s each on 16 vCPUs (AMD EPYC, Intel Xeon).", "levels of the glass in our DFT code, once with HSE06 and twice with dielectric-dependent PBE0, 6 runs (120 atoms): 369 to 924 s each on 16 vCPUs (AMD EPYC, Intel Xeon).", "melt and quench of the insulator on the channel with PET-MAD, 10 runs (302 atoms): 1,100 to 2,052 s each on 16 vCPUs (AMD EPYC, Intel Xeon).", "r²SCAN relaxation of the stack in our DFT code, 10 runs (392 atoms): 289 to 1,591 s each on 16 vCPUs (AMD EPYC, Intel Xeon)."]}